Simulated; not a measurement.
{"formula": "LuBi2O4I", "space_group": "P4/mmm", "property": "elastic stiffness", "method": {"name": "r²SCAN, from the stresses under strains of about 1% with the atoms relaxed, at 0 K", "program": "dft", "known_error": "In our tests of r²SCAN on semiconductors and insulators without moments, the bulk modulus was typically 6% from the measured one (167 crystals), and the shear modulus 4%, mostly too high (57)."}, "notes": ["The constants are the independent ones, in Voigt's notation, with x along a and y in the plane of a and b.", "The first three moduli are a polycrystal's, as Hill's means of Reuss's and Voigt's bounds, and they give the sound speeds and the Debye temperature. The hydrostatic bulk modulus is a single crystal's, in the limit of zero pressure. The minimum conductivity is Cahill's estimate of what vibrations alone would carry in the same solid fully disordered, at high temperature, and isn't the crystal's.", "An elastically stable crystal can still have unstable vibrations.", "The values leave out spin–orbit coupling.", "The remaining notes are on the crystal's structure and ground state.", "The gap in r²SCAN is typically 20 to 30% too narrow, by our tests.", "With spin–orbit coupling a gap in r²SCAN is usually too narrow, so it needn't be nearer the real one than the gap without."], "structure": {"cell": {"a": 3.879, "c": 9.668}, "sites": [["Lu", "1a", 0, 0, 0], ["Bi", "2h", 0.5, 0.5, 0.2528], ["O", "4i", 0, 0.5, 0.1384], ["I", "1b", 0, 0, 0.5]], "relaxed_in": "r²SCAN", "starting_structure": "a measured one from the Crystallography Open Database"}, "values": {"bulk_modulus_GPa": 75.2, "shear_modulus_GPa": 42.9, "young_modulus_GPa": 108, "poisson_ratio": 0.26, "elastically_stable": true, "elastic_constants_GPa": {"C11": 171, "C12": 86.5, "C13": 34.2, "C33": 87.5, "C44": 28.8, "C66": 86.3}, "density_g_per_cm3": 8.95, "hydrostatic_bulk_modulus_GPa": 68.3, "bulk_modulus_bounds_GPa": [68.3, 82.1], "shear_modulus_bounds_GPa": [38.8, 47.1], "universal_anisotropy_index": 1.3, "bulk_over_shear_modulus": 1.75, "young_moduli_along_x_y_z_GPa": [124, 124, 78.4], "linear_compressibilities_along_x_y_z_per_TPa": [2.64, 2.64, 9.37], "longitudinal_sound_speed_km_per_s": 3.85, "transverse_sound_speed_km_per_s": 2.19, "mean_sound_speed_km_per_s": 2.43, "debye_temperature_K": 276, "minimum_lattice_thermal_conductivity_W_per_m_K": 0.66}, "ground_state": {"method": "r²SCAN", "program": "dft", "energy_above_hull_meV_per_atom": 0, "magnetic_order": "none"}, "run_times": {"this_property": ["r²SCAN relaxation in a fixed cell for the elastic constants, 2 runs (8 atoms, 128 k-points, 5 steps): 10 to 12 s each on 16 vCPUs (AMD EPYC).", "r²SCAN relaxation in a fixed cell for the elastic constants, 3 runs (8 atoms, 128 k-points): from 9 s (1 step) to 19 s (4 steps) on 4 vCPUs (AMD EPYC), summing to 46 s.", "Together these used 8.9 vCPU-minutes."]}}